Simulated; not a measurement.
{"formula": "BaY2Te4", "space_group": "Pnma", "property": "point defect", "of": {"defect": "interstitial Ba"}, "method": {"name": "r²SCAN+rVV10 supercell at one k-point, searched from several starting structures in PBEsol, corrected for its size, and set against HSE06's band edges", "program": "VASP 6.6.1, with our DFT code for the band edges and the permittivity, and pydefect 0.10.1 for the correction"}, "notes": ["Charges from +2 to 0 were calculated, in a supercell of 84 atoms whose images lie 13.4 Å apart. There, at one mean-value k-point, away from Γ, VASP relaxed six defect structures with PBEsol, and then, with r²SCAN+rVV10, the best at each charge that the defect held. A relaxation stops, often at its first step in the second functional, once it is predicted to gain under 4 meV more in the first or 8 meV in the second, and that gain is counted. One that runs out of steps may have up to 50 meV left. The size correction (after Kumagai and Oba) uses a static permittivity of 14.2 to 15.8 by axis.", "Only its likeliest places were calculated, so a lower one may have been missed. Only the nearest neighbours are listed, so longer bonds may be left out.", "The remaining notes are on the crystal's structure and ground state.", "Without spin–orbit coupling, a narrow gap in r²SCAN+rVV10 of a compound of Sb, Te, Hg or Tl can be too wide as well as too narrow.", "With spin–orbit coupling a gap in r²SCAN+rVV10 is usually too narrow, so it needn't be nearer the real one than the gap without."], "caution": "Some of these results are doubtful; see the notes after them.", "values": {"host_band_gap_eV": 1.41, "stable_charges": [2, 1, 0], "further_charges_may_be_stable": true, "transition_levels": [{"charges": "+2/+1", "above_valence_band_eV": 1.3, "below_conduction_band_eV": 0.11, "kind": "shallow donor"}, {"charges": "+1/0", "above_valence_band_eV": 1.38, "below_conduction_band_eV": 0.03, "kind": "shallow donor"}], "formation_energy_with_fermi_level_at_valence_band_top_eV": {"+2": 0.77, "+1": 2.07, "0": 3.45}, "formation_energy_with_fermi_level_in_mid_gap_eV": 2.18, "growth_for_these_energies": {"favours_the_defect": "most", "chemical_potentials_from_elements_at_0_K_eV": {"Ba": -1.89}, "in_equilibrium_with": ["solid BaTe from the Materials Project", "solid Y₅Te₆ from Alexandria"]}, "opposite_growth": {"chemical_potentials_from_elements_at_0_K_eV": {"Ba": -4.45}, "in_equilibrium_with": ["solid Y₂Te₃ from the Materials Project", "solid YTe₃ from the Materials Project"], "adds_to_formation_energy_eV": 2.56}}, "structure": {"cell": {"a": 13.708, "b": 4.458, "c": 16.193}, "sites": [["Ba", "4c", 0.2385, 0.25, 0.1695], ["Y", "4c", 0.059, 0.25, 0.3906], ["Y", "4c", 0.0815, 0.25, 0.9036], ["Te", "4c", 0.0914, 0.25, 0.5765], ["Te", "4c", 0.2956, 0.25, 0.8387], ["Te", "4c", 0.3723, 0.25, 0.5292], ["Te", "4c", 0.4726, 0.25, 0.284]], "relaxed_in": "r²SCAN+rVV10", "starting_structure": "a measured one from the Crystallography Open Database"}, "ground_state": {"method": "r²SCAN+rVV10", "program": "our DFT code", "energy_above_hull_meV_per_atom": 0, "magnetic_order": "none"}, "notes_on_the_results": {"notes": ["Aligned by the mean electrostatic potential, HSE06's valence-band top lies 0.22 eV below r²SCAN+rVV10's, and its conduction-band bottom 0.11 eV above r²SCAN+rVV10's, whose gap is 1.08 eV with the supercell's settings. These values leave out spin–orbit coupling, which narrows the ground state's gap by 0.20 eV. Unless it is said below, a deep level stays put while those edges move, so its depth changes by that edge's shift.", "The level (+2/+1) is shallow: no deeper state of its electron was found by a search that began in PBEsol, and a hydrogen-like model with a calculated band mass of 0.44 free-electron masses binds it by roughly 0.11 eV. The level (+1/0) is shallow: no deeper state of its electron was found by a search that began in PBEsol, and a hydrogen-like model with a calculated band mass of 0.44 free-electron masses binds it by roughly 0.027 eV.", "At a charge of +2, it has 5 Te at 3.07 to 3.29 Å, 1 Ba at 3.40 Å and 3 Y at 3.68 to 3.74 Å.", "From its element at 0 K, whatever else that would form, it costs 1.89 eV less.", "No run was made at a negative charge, since the search stops where PBEsol shows no level of the defect's own for more electrons, so such a state isn't ruled out.", "The remaining notes are on the crystal's structure and ground state.", "The ground state's band edges weren't searched for again with spin–orbit coupling, so its gap with that may be too wide."], "on_the_method": {"known_error": "This sort of defect wasn't checked systematically, but donors' levels deeper than 0.1 eV were 0.4 eV from measured ones on average, and anion vacancies' 0.6 eV; formation energies were 0.5 eV off for Schottky and Frenkel pairs, nearly all in halides, and a like calculation of neutral oxygen vacancies was 0.8 eV off."}}, "run_times": {"this_property": ["Our DFT code, r²SCAN single point (28 atoms, 12 k-points): 37 s on 4 vCPUs (AMD EPYC).", "Our DFT code, r²SCAN single point (28 atoms, 60 k-points): 29 s on 16 vCPUs (AMD EPYC).", "Our DFT code, r²SCAN single point with band energies, 2 runs (28 atoms, 12 k-points): 16 s (bands at 7 k-points) and 62 s (bands at 76 k-points) on 16 vCPUs (AMD EPYC).", "Our DFT code, HSE06 single point with band energies (28 atoms, 6 k-points, bands at 2 k-points): 6.2 min on 32 vCPUs (Intel Xeon).", "Our DFT code, r²SCAN single point with band energies (28 atoms, 24 k-points, bands at 4 k-points): 62 s on 4 vCPUs (Intel Xeon Platinum 8259CL).", "Our DFT code, r²SCAN DFPT Γ-point phonons, permittivity and Born charges with their ground state (28 atoms, 24 k-points, further k-points of its own for the field's response): 13 s on one H100 GPU.", "pydefect, finite-size charge corrections, 6 runs: 2 to 4 s each on 4 vCPUs (AMD EPYC), summing to 17 s.", "Its runs, timed or not, include those on the perfect crystal, and any on an element, but not those behind its hull of competing phases."]}}